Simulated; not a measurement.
{"title": "HF breaking its H–F bond, on bare Pd(111)", "sort": "an etchant's dissociation", "process": "chemical etching, by neutral molecules or atoms in a vacuum, with no ions, light or solvent", "equation": "the surface + HF(g) → F (on 3 Pd) + H (on 3 Pd)", "notation": "A star marks an atom that is bound to the rest of the solid, a dot a dangling bond, and (g) one molecule or atom in the gas.", "surface": "bare Pd(111).", "molecules": ["HF, hydrogen fluoride"], "series": [{"series": "A molecule breaks one of its bonds on a bare surface (the surface: bare Pd(111))", "what_changes": "the etchant", "here": "HF"}, {"series": "A molecule breaks one of its bonds on a bare surface (the etchant: HF)", "what_changes": "the surface and its site", "here": "bare Pd(111)"}], "method": {"slab": "The slab was cut from the bulk crystal, with 4 atomic layers. The lowest 2 are held at the bulk's places. For this record DFT relaxed all but the 32 held atoms of the slab's 64 (Pd₆₄), in a periodic cell of 11.00 by 11.00 Å at 120° (1.05 nm²) that is 22.5 Å high.", "dft": "Plane-wave PAW DFT, with a cutoff of 570 eV (around which the plane waves fade out), a 3×3 mesh of k-points shifted from Γ by 0.5 and 0.5 of a step, Gaussian smearing of 0.2 eV and a dipole correction. Each gas is one molecule in a box, at the same cutoff. Structures were converged on r²SCAN+rVV10's own forces, to 0.03 eV/Å unless a doubt says otherwise, by our optimiser, in which a learned potential only chooses the next point. Each energy is then a single point with a search for lower electronic states, magnetic ones included. That search keeps the metal's magnetic order.", "search": "Paths were searched with the potential PET-MAD (PET-MAD-S 1.6, learned from r²SCAN without spin), with D3(BJ) added. From 1 choice of reacting atoms it relaxed 97 poses with the bonds half made, tried to climb from 3 of them to saddles, and drove the bonds from 10 other starts, and found 13 paths, repeats included. 5 of the lowest paths were then tried in DFT. The record gives one that runs downhill from the gas if there is one, and otherwise the lowest, preferring those without side reactions. Each saddle has a negative curvature in DFT, and was followed down on both sides. A lower path, or another reaction altogether, may exist. Any barrier between the gas and the path's start wasn't searched for in DFT. Beside those counts, a second search from 21 new starts, with another learned potential, offered DFT one further path. The lowest product was sought from poses of the whole gas, and then by 391 relaxations in another learned potential, with the fragments set down at random sites or as in like cases' products. DFT relaxed 3 of the forms that those searches gave. The times that are listed leave out those searches' runs on the potentials.", "zero_point_terms": "They are harmonic, from the vibrations of 4 atoms at and around the reacting bonds, with all the others held."}, "known_errors": ["This sort of step hasn't been checked against measurements. Where 17 saddles from the same search were set against experiments, mostly for small molecules on silicon and metals, r²SCAN+rVV10's energy from the gas was off by 0.38 eV on average (70% of their mean size), and too low in 16. In a related check of 14 measured bonds of H, O, Cl and I atoms to metals, r²SCAN+rVV10 overbound by a mean 12% (28% in the four with a halogen), where RPBE erred by 5%.", "In a random 44 steps with a whole barrier, a harder search from another seed moved that by a mean 0.04 eV (3%), and lowered no highest saddle by over 0.05 eV, but in two it found only a barrier 0.3 or 0.5 eV (5 or 48%) higher. Of eight with a partial or stray path, it lowered one by 1.05 eV (75% of those barriers' mean). Of 11 with no barrier, it gave a saddle in one. ", "Energies are electronic ones, extrapolated to no smearing, with no zero-point, thermal or entropy terms and no spin–orbit coupling. They hold for this slab and coverage, and the slab's size wasn't varied for this case."], "doubts": ["Some of these results are doubtful; see the notes after them."], "reacting_bonds": {"mechanism_searched": "One H–F bond parts. The halves were drawn towards open atoms of the surface, but are free to end anywhere, or to part further.", "site_and_mechanism": "with F drawn to Pd and H to Pd", "bonds_to_break": ["F65–H66"], "pairs_that_the_search_drew_together": ["Pd49–F65", "Pd50–H66"]}, "outcome": "One saddle was found on the path.", "values": [{"quantity": "barrier", "definition": "The energy of the saddle less that of the path's start.", "eV": {"r²SCAN+rVV10": 0.82, "rev-vdW-DF2": 0.83, "RPBE": 1.03}, "agreement": "The slab's 2 methods with dispersion span 0.01 eV, or 1% of r²SCAN+rVV10's value.", "zero_point_term_to_add_eV": {"r²SCAN+rVV10": -0.14}}, {"quantity": "saddle's energy from the gas", "definition": "The energy of the saddle less that of the reactants apart. It's negative where the saddle lies below the gas's level.", "eV": {"r²SCAN+rVV10": 0.55, "rev-vdW-DF2": 0.66, "RPBE": 1.06}, "zero_point_term_to_add_eV": {"r²SCAN+rVV10": -0.13}}, {"quantity": "reverse barrier", "definition": "The energy of the saddle less that of the path's end.", "eV": {"r²SCAN+rVV10": 0.88, "rev-vdW-DF2": 0.64, "RPBE": 0.52}, "agreement": "The slab's 2 methods with dispersion span 0.24 eV, or 27% of r²SCAN+rVV10's value.", "zero_point_term_to_add_eV": {"r²SCAN+rVV10": -0.08}}, {"quantity": "largest rise", "definition": "Each method's own largest rise from one state to a later one, between the reactants and the products, among the states that it calculated. In r²SCAN+rVV10 it's from the path's start to the saddle.", "eV": {"r²SCAN+rVV10": 0.82, "rev-vdW-DF2": 0.83, "RPBE": 1.06}, "agreement": "The slab's 2 methods with dispersion span 0.01 eV, or 1% of r²SCAN+rVV10's value.", "zero_point_term_to_add_eV": {"r²SCAN+rVV10": -0.14}}, {"quantity": "adsorption energy", "definition": "The energy of the path's start less that of the reactants apart. It's negative where the gas binds, before it reacts. Only places near the reacting sites were searched.", "eV": {"r²SCAN+rVV10": -0.28, "rev-vdW-DF2": -0.17, "RPBE": 0.03}, "zero_point_term_to_add_eV": {"r²SCAN+rVV10": 0.01}}, {"quantity": "reaction energy", "definition": "The energy of the path's end less that of the reactants apart. It's negative where the step releases energy. The product is the minimum in which this path ends, and may not be the lowest.", "eV": {"r²SCAN+rVV10": -0.34, "rev-vdW-DF2": 0.01, "RPBE": 0.54}, "zero_point_term_to_add_eV": {"r²SCAN+rVV10": -0.05}}], "rate_constants": {"about": "log₁₀ of rates in s⁻¹ over one saddle at one site, by harmonic transition-state theory. Each takes its method's energies, and r²SCAN+rVV10's quantum vibrations of the atoms that the zero-point terms cover, with those under 50 cm⁻¹ raised to that. The spread is that of the methods with dispersion. It isn't the whole error, since tunnelling, other paths, anharmonic motion and the other atoms' entropy are left out. None is given where a barrier is too low for the theory, or from a molecule that the method binds by under 3kT. They haven't been checked against measurements, and aren't rates of growth or etching.", "tables": [{"of": "From the gas over the saddle. It's for a free site and an ideal gas at 1 Torr, and holds while adsorbed molecules mostly desorb again. None is given where they would mostly fill the site.", "rates": [{"celsius": 25, "log10_per_second": {"r²SCAN+rVV10": -3.7, "rev-vdW-DF2": -5.6, "RPBE": -12.4}, "spread_in_decades": 1.9}, {"celsius": 250, "log10_per_second": {"r²SCAN+rVV10": -0.7, "rev-vdW-DF2": -1.8, "RPBE": -5.6}, "spread_in_decades": 1.1}, {"celsius": 600, "log10_per_second": {"r²SCAN+rVV10": 1.1, "rev-vdW-DF2": 0.5, "RPBE": -1.9}, "spread_in_decades": 0.6}]}, {"of": "From the path's start over the saddle. The molecule can desorb instead, so this doesn't rank gases by how readily they react.", "rates": [{"celsius": 25, "log10_per_second": {"r²SCAN+rVV10": 0.0, "rev-vdW-DF2": -0.2, "RPBE": null}, "spread_in_decades": 0.2}, {"celsius": 250, "log10_per_second": {"r²SCAN+rVV10": 4.9, "rev-vdW-DF2": 4.8, "RPBE": null}, "spread_in_decades": 0.1}, {"celsius": 600, "log10_per_second": {"r²SCAN+rVV10": 7.5, "rev-vdW-DF2": null, "RPBE": null}}]}, {"of": "Backwards from the path's end over the saddle.", "rates": [{"celsius": 25, "log10_per_second": {"r²SCAN+rVV10": -0.5, "rev-vdW-DF2": 3.5, "RPBE": 5.5}, "spread_in_decades": 4.0}, {"celsius": 250, "log10_per_second": {"r²SCAN+rVV10": 5.6, "rev-vdW-DF2": 7.9, "RPBE": 9.0}, "spread_in_decades": 2.3}, {"celsius": 600, "log10_per_second": {"r²SCAN+rVV10": 8.9, "rev-vdW-DF2": 10.3, "RPBE": 11.0}, "spread_in_decades": 1.4}]}]}, "notes": ["A separate search over sites and conformers found no product of this equation alone that lies more than 0.05 eV below this path's.", "In rev-vdW-DF2 the atoms' moments differ much from r²SCAN+rVV10's in the surface before the step, the path's start, the saddle and the path's end.", "In RPBE the atoms' moments differ much from r²SCAN+rVV10's in the surface before the step, the path's start, the saddle and the path's end."], "states": {"about": "All of these are r²SCAN+rVV10's, unless a key names another method. An atom's number is its place in the cell, and a bonded neighbour is any atom within about 1.3 times the sum of the covalent radii, which at a saddle can be a mere contact. Energies count from the surface before the step, with any arriving gas far away. An imaginary wavenumber is from DFT's curvature along a direction that the optimiser's model gave, so its size is a lower limit. Stiff vibrations are the harmonic ones above 1300 cm⁻¹, of the atoms around the reacting bonds alone. Atoms' moments are Hirshfeld's. Where a molecule has no bound empty level, its LUMO is a state of its box. A d band's centre is taken from 10 eV below the Fermi level to 5 eV above. The dipole is the whole cell's, and is positive where its positive end is on top.", "in_order": [{"state": "the surface before the step", "is": "a minimum", "bonded_neighbours_Å": {"Pd49": "9 Pd at 2.75 to 2.76", "Pd50": "9 Pd at 2.75 to 2.76"}, "bader_charges_e": {"Pd49": -0.04, "Pd50": -0.04}, "moments_muB": {"cell": 25.02, "Pd49": 0.33, "Pd50": 0.33}, "work_function_eV": 5.27, "d_band_centres_from_the_fermi_level_eV": {"Pd49": -1.94, "Pd50": -1.94}, "cell's_moment_by_method_muB": {"r²SCAN+rVV10": 25.0, "rev-vdW-DF2": 0.0, "RPBE": 0.0}, "dipole_e_Å": 0.0}, {"state": "the arriving gas", "is": "a molecule of HF", "lengths_Å": {"F65–H66": 0.92}, "stiff_vibrations_per_cm": [4095], "bonded_neighbours_Å": {"F65": "H66 0.92", "H66": "F65 0.92"}, "bader_charges_e": {"F65": -0.72, "H66": 0.72}, "homo_lumo_gap_eV": {"r²SCAN+rVV10": 9.73}}, {"state": "the path's start", "is": "a minimum", "energy_eV": -0.28, "lengths_Å": {"F65–H66": 0.94, "Pd49–F65": 2.84, "Pd50–H66": 2.57}, "stiff_vibrations_per_cm": [3618], "bonded_neighbours_Å": {"Pd49": "9 Pd at 2.75 to 2.76", "Pd50": "9 Pd at 2.75 to 2.76", "F65": "H66 0.94", "H66": "F65 0.94"}, "bader_charges_e": {"Pd49": 0.01, "Pd50": -0.07, "F65": -0.74, "H66": 0.67, "sum over the atoms from the gas": -0.06}, "moments_muB": {"cell": 25.02, "Pd49": 0.34, "Pd50": 0.31, "F65": 0.0, "H66": 0.0}, "work_function_eV": 5.63, "dipole_e_Å": -0.21}, {"state": "the saddle", "is": "a saddle", "energy_eV": 0.55, "lengths_Å": {"F65–H66": 1.52, "Pd49–F65": 2.1, "Pd50–H66": 1.78}, "imaginary_wavenumber_per_cm": 672, "bonded_neighbours_Å": {"Pd49": "F65 2.10, 9 Pd at 2.70 to 2.83", "Pd50": "H66 1.78, 9 Pd at 2.73 to 2.82", "F65": "Pd49 2.10", "H66": "Pd54 1.78, Pd50 1.78"}, "bader_charges_e": {"Pd49": 0.23, "Pd50": 0.01, "F65": -0.61, "H66": 0.15, "sum over the atoms from the gas": -0.46}, "moments_muB": {"cell": 24.95, "Pd49": 0.43, "Pd50": 0.22, "F65": 0.05, "H66": 0.0}, "work_function_eV": 5.73, "dipole_e_Å": -0.27, "other_bonds_since_the_reactants": "Pd54–H66 formed"}, {"state": "the path's end", "is": "a minimum", "energy_eV": -0.34, "lengths_Å": {"F65–H66": 4.81, "Pd49–F65": 3.5, "Pd50–H66": 1.8}, "bonded_neighbours_Å": {"Pd49": "H66 1.79, 9 Pd at 2.74 to 2.79", "Pd50": "H66 1.80, 9 Pd at 2.71 to 2.80", "F65": "Pd52 2.23, Pd63 2.23, Pd64 2.23", "H66": "Pd49 1.79, Pd54 1.79, Pd50 1.80"}, "bader_charges_e": {"Pd49": 0.02, "Pd50": 0.01, "F65": -0.64, "H66": -0.11, "sum over the atoms from the gas": -0.75}, "moments_muB": {"cell": 25.12, "Pd49": 0.23, "Pd50": 0.23, "F65": 0.1, "H66": 0.0}, "work_function_eV": 5.53, "dipole_e_Å": -0.15, "other_bonds_since_the_reactants": "Pd49–H66, Pd52–F65, Pd54–H66, Pd63–F65 and Pd64–F65 formed"}]}, "structures": {"about": "Positions in Å of the reacting groups and the atoms that hold them, with the vacuum along +z. The minima and saddles are r²SCAN+rVV10's. The slab is periodic in its plane, so two bonded atoms may be printed a cell apart.", "the path's start": "Pd49 0.00 6.34 12.73; Pd50 -1.37 8.74 12.73; Pd52 1.38 3.96 12.73; Pd54 1.38 8.74 12.73; Pd63 0.00 1.58 12.73; Pd64 -1.37 3.96 12.73; F65 0.01 7.27 15.41; H66 0.02 7.91 14.73", "the saddle": "Pd49 0.00 6.28 12.76; Pd50 -1.37 8.74 12.76; Pd52 1.39 3.93 12.73; Pd54 1.38 8.74 12.76; Pd63 0.00 1.57 12.72; Pd64 -1.38 3.93 12.73; F65 0.00 7.05 14.71; H66 0.01 8.24 13.77", "the path's end": "Pd49 0.00 6.34 12.75; Pd50 -1.39 8.75 12.76; Pd52 1.44 4.00 12.73; Pd54 1.40 8.75 12.76; Pd63 0.00 1.52 12.73; Pd64 -1.43 4.00 12.73; F65 0.01 3.17 14.23; H66 0.01 7.94 13.55"}, "notes_on_the_results": {"doubts": ["r²SCAN+rVV10 makes this slab magnetic, which is probably an artefact of the functional, and an adsorbate that quenches its moments pays for that."]}, "run_times": ["search for the step's paths with the learned potential PET-MAD and D3(BJ) (66 atoms): 426 s on 16 vCPUs (Intel Xeon).", "starts for a second search with the learned potential PET-MAD and D3(BJ) (66 atoms): 154 s on 8 vCPUs (AMD EPYC).", "searches for saddles and their ends with a learned potential, and not DFT (66 atoms): 19 s on one shared H100.", "single points on a second search's paths with the learned potential PET-MAD and D3(BJ) (66 atoms): 24 s on 4 vCPUs (AMD EPYC).", "r²SCAN+rVV10 relaxation, with the learned potential PET-MAD choosing the steps, 5 runs (64 to 66 atoms): 441 to 1,013 s each on 16 vCPUs (AMD EPYC, AMD EPYC 9755, Intel Xeon Platinum 8488C).", "r²SCAN+rVV10 single point, with a search for lower electronic states, 8 runs (64 to 66 atoms): 437 to 1,069 s each on 16 vCPUs (AMD EPYC, AMD EPYC 9755, Intel Xeon).", "r²SCAN+rVV10 relaxation of a molecule in the DFT code, with the learned potential PET-MAD choosing the steps (2 atoms): 11 s on 8 vCPUs (AMD EPYC).", "r²SCAN+rVV10 single point of a molecule in the DFT code, with a search for lower electronic states (2 atoms): 17 s on 8 vCPUs (AMD EPYC).", "r²SCAN+rVV10 search for saddles and their ends in the DFT code, with the learned potential PET-MAD choosing the steps (66 atoms): 9,964 s on 16 vCPUs (Intel Xeon).", "rev-vdW-DF2 single point of a molecule in the DFT code, with a search for lower electronic states (2 atoms): 9 s on 8 vCPUs (AMD EPYC).", "RPBE single point of a molecule in the DFT code, with a search for lower electronic states (2 atoms): 6 s on 8 vCPUs (AMD EPYC).", "rev-vdW-DF2 single point, with a search for lower electronic states (64 atoms): 493 s on 16 vCPUs (Intel Xeon).", "RPBE single point, with a search for lower electronic states (64 atoms): 534 s on 16 vCPUs (AMD EPYC).", "rev-vdW-DF2 single points on 3 structures in the DFT code, with a search for lower electronic states (66 atoms): 560 s on 16 vCPUs (AMD EPYC).", "RPBE single points on 3 structures in the DFT code, with a search for lower electronic states (66 atoms): 766 s on 16 vCPUs (AMD EPYC).", "r²SCAN+rVV10 force constants by finite differences in the DFT code, 4 runs (64 to 66 atoms): 1,474 to 2,977 s each on 16 vCPUs (AMD EPYC, Intel Xeon).", "r²SCAN+rVV10 force constants by finite differences in the DFT code (2 atoms): 25 s on 8 vCPUs (AMD EPYC)."]}